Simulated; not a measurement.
{"formula": "MgMn2F6", "space_group": "P4_2/mnm", "property": "altermagnetism and spin splitting", "method": {"name": "r²SCAN+U (U = 1.7 eV on Mn)", "program": "dft", "known_error": "Its classing of a given order agreed with a second analysis for all 137 antiferromagnets in our tests, and r²SCAN overstated the largest splitting by 40% in the one metal that we set against photoemission (Yang et al., arXiv:2405.12575)."}, "notes": ["These values belong to the calculated collinear order, which may well not be the real one, and another order would have others.", "A mean splitting is over a k-mesh with points where symmetry allows no splitting, which in our tests made it typically 5% too low, and can hide most of a small one.", "The remaining notes are on the crystal's structure and ground state.", "In our tests on five chlorides and bromides, the gap in r²SCAN with a U was up to 1.5 eV too narrow. We have tested no fluoride, whose gap may be several eV too narrow.", "r²SCAN+U can choose the wrong magnetic order, or give one to a crystal that really has none."], "caution": "Some of these results are doubtful; see the notes after them.", "structure": {"cell": {"a": 4.803, "c": 9.665}, "sites": [["Mg", "2a", 0, 0, 0], ["Mn", "4e", 0, 0, 0.3338], ["F", "4f", 0.2934, 0.2934, 0], ["F", "8j", 0.3091, 0.3091, 0.3423]], "relaxed_in": "r²SCAN+U (U = 1.7 eV on Mn)", "starting_structure": "a guess, made by putting other elements into another crystal's structure, and relaxing or resizing it with learned potentials"}, "values": {"is_altermagnet": true, "largest_spin_moment_within_a_sphere_μB": 4.26, "wave_type": "d", "mean_splitting_in_the_top_1_eV_of_filled_states_eV": 0.06, "mean_splitting_in_the_bottom_1_eV_of_empty_states_eV": 0.015, "largest_splitting_in_those_filled_states_eV": 0.224, "is_clearly_below_other_sorts_of_order": false, "best_other_order_less_best_altermagnet_meV_per_magnetic_atom": 0.1}, "ground_state": {"method": "r²SCAN+U", "program": "dft", "energy_above_hull_meV_per_atom": 6, "magnetic_order": "antiferromagnetic"}, "notes_on_the_results": {"notes": ["In the calculated order, spins are parallel out to 3.21 Å, and opposed in all of the Mn–Mn pairs at 3.76 Å and in none at 4.80 Å. The real crystal's pattern can be another.", "It is an altermagnet, of d-wave type. No translation or inversion takes one spin's atoms to the other's, but a fourfold screw rotation does. So the two spins' bands are split, with a sign that changes across two surfaces through Γ. Of the orders that were searched, the best that isn't an altermagnet lies within 0.5 meV per Mn of it, which is too close to rank. That compares the best order of each sort on the structure and k-points of the search's rougher runs, and so leaves out what each gains by relaxing. An order that alternates from cell to cell is no altermagnet. For each of the 5 distinct ways to double the cell, the one that is most like this order was also run, with no atom moved from this order's own relaxed structure. The lowest of those, which alternates across the (001) planes, lies within 0.5 meV per Mn of it, which is too close to rank. The energy that is given for the best other order counts the lowest of the doubled cells too.", "The splittings leave out spin–orbit coupling, and are between each band and the same band of the other spin at its k-point. The largest splitting found in the top 1 eV of the filled states is 0.22 eV, between −0.30 and −0.08 eV from the valence top, at a point near k = (0.25, 0.25, 0.5). Bands are paired in order of energy, which understates a splitting where they cross. Here k is in the reciprocal axes of the conventional cell."]}, "run_times": {"this_property": ["r²SCAN+U single point, 6 runs (spin-polarised): from 10 s (18 atoms, 128 k-points) to 25 s (36 atoms, 64 k-points) on 16 vCPUs (AMD EPYC), summing to 1.9 min."]}}